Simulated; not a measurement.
{"formula": "Gd3Lu5O12", "space_group": "P1", "property": "dielectric response", "method": {"name": "r²SCAN finite displacements for the vibrations and the Born charges, by forces and Berry phases, and HSE06 perturbation theory for the electronic permittivity, at 0 K, in its magnetic order", "program": "dft", "known_error": "In our tests of this method on magnetic insulators in which HSE06 gave a value, most of them with a U, the electronic permittivity was typically 5% from the measured one (12 crystals, whose mean errors reached 10%), and the static one typically 7% (15, many measured at room temperature, whose mean errors reached 21%)."}, "notes": ["Perturbation theory here doesn't take r²SCAN with spin, so the electronic permittivity is HSE06's, on the same structure.", "The indices and the reflectance, at normal incidence, hold well below the gap and above the vibrations, and the polarisability is by Clausius and Mossotti's relation. A single permittivity is a mean over directions, and the single index and the reflectance follow from the mean electronic permittivity. The principal indices are listed lowest first, and the birefringence is their spread.", "Tensors have x along a and y in the plane of a and b, and a Born tensor is that of the atom at its site's listed position, with a row for each direction of the field. An element's sites are numbered in the structure's order.", "The listed frequencies are harmonic, at Γ and transverse, with each degenerate set given once. Stability away from Γ wasn't calculated.", "The static permittivity is for a cell that keeps its shape, so it leaves out any part from a piezoelectric strain.", "The remaining notes are on the crystal's structure and ground state.", "The gap in r²SCAN is typically 20 to 30% too narrow, by our tests.", "r²SCAN can choose the wrong magnetic order, or give one to a crystal that really has none."], "caution": "The crystal's structure or ground state is in some doubt; see the notes after the results.", "structure": {"cell": {"a": 9.098, "b": 9.115, "c": 9.116, "alpha": 109.52, "beta": 109.33, "gamma": 109.41}, "sites": [["Gd", "1a", 0, 0, 0], ["Gd", "1a", 0.0313, 0.7494, 0.2179], ["Gd", "1a", 0.2206, 0.9673, 0.6893], ["Gd", "1a", 0.2862, 0.4665, 0.2518], ["Gd", "1a", 0.5037, 0.9358, 0.4342], ["Gd", "1a", 0.7815, 0.4645, 0.7474], ["Lu", "1a", 0.0011, 0.4966, 0.5013], ["Lu", "1a", 0.2484, 0.2198, 0.4715], ["Lu", "1a", 0.2532, 0.7133, 0.9652], ["Lu", "1a", 0.4674, 0.6823, 0.7198], ["Lu", "1a", 0.5001, 0.4344, 0.9355], ["Lu", "1a", 0.5384, 0.2518, 0.2183], ["Lu", "1a", 0.716, 0.9679, 0.1826], ["Lu", "1a", 0.7508, 0.2173, 0.9698], ["Lu", "1a", 0.752, 0.7155, 0.4651], ["Lu", "1a", 0.9672, 0.1825, 0.7156], ["O", "1a", 0.0183, 0.2596, 0.995], ["O", "1a", 0.0181, 0.748, 0.9544], ["O", "1a", 0.0257, 0.4424, 0.7257], ["O", "1a", 0.2074, 0.4446, 0.4617], ["O", "1a", 0.2205, 0.2338, 0.7126], ["O", "1a", 0.2423, 0.6753, 0.1914], ["O", "1a", 0.2627, 0.7529, 0.7403], ["O", "1a", 0.2912, 0.2068, 0.237], ["O", "1a", 0.2944, 0.9968, 0.4805], ["O", "1a", 0.479, 0.9873, 0.1967], ["O", "1a", 0.4859, 0.1791, 0.9426], ["O", "1a", 0.4931, 0.6846, 0.9814], ["O", "1a", 0.5153, 0.4553, 0.696], ["O", "1a", 0.5196, 0.4908, 0.1973], ["O", "1a", 0.5303, 0.7273, 0.5177], ["O", "1a", 0.7104, 0.9461, 0.9248], ["O", "1a", 0.7131, 0.1831, 0.7032], ["O", "1a", 0.7398, 0.4769, 0.4938], ["O", "1a", 0.7667, 0.9564, 0.4331], ["O", "1a", 0.776, 0.4831, 0.0091], ["O", "1a", 0.7975, 0.2502, 0.2403], ["O", "1a", 0.9786, 0.6995, 0.4275], ["O", "1a", 0.979, 0.9849, 0.2443], ["O", "1a", 0.9814, 0.9431, 0.7308]], "relaxed_in": "r²SCAN", "starting_structure": "a guess, made by putting other elements into another crystal's structure, and relaxing or resizing it with learned potentials"}, "values": {"static_permittivity": 13.1, "electronic_permittivity": 3.68, "ionic_permittivity": 9.46, "refractive_index": 1.92, "principal_refractive_indices": [1.917, 1.917, 1.918], "birefringence": 0.001, "reflectance_below_the_gap": 0.099, "electronic_polarisability_Å3_per_formula_unit": 32.8, "static_permittivity_tensor": [[13.1, 0, 0], [0, 13.1, 0], [0, 0, 13.2]], "electronic_permittivity_tensor": [[3.68, 0, 0], [0, 3.68, 0], [0, 0, 3.68]], "born_charges_e": [{"site": "Gd1", "mean": 3.77, "tensor": [[3.48, -0.23, -0.01], [-0.21, 3.98, -0.37], [-0.02, -0.38, 3.86]]}, {"site": "Gd2", "mean": 3.77, "tensor": [[3.52, 0.11, -0.17], [0.09, 3.58, 0.12], [-0.11, 0.08, 4.22]]}, {"site": "Gd3", "mean": 3.77, "tensor": [[3.52, 0.12, 0.18], [0.08, 4.15, 0.24], [0.15, 0.22, 3.64]]}, {"site": "Gd4", "mean": 3.76, "tensor": [[3.49, 0.11, 0.17], [0.1, 4.18, 0.23], [0.14, 0.2, 3.6]]}, {"site": "Gd5", "mean": 3.77, "tensor": [[4.06, 0.01, 0.34], [-0.01, 3.38, 0.13], [0.36, 0.14, 3.88]]}, {"site": "Gd6", "mean": 3.77, "tensor": [[4.02, 0.26, -0.18], [0.3, 3.66, -0.24], [-0.16, -0.2, 3.64]]}, {"site": "Lu1", "mean": 3.56, "tensor": [[3.83, 0.01, 0.34], [-0.03, 3.26, 0.06], [0.34, 0.08, 3.61]]}, {"site": "Lu2", "mean": 3.74, "tensor": [[2.81, -0.03, 0.01], [-0.02, 4.22, -0.03], [0.01, 0.07, 4.18]]}, {"site": "Lu3", "mean": 3.75, "tensor": [[4.07, 0.44, 0.04], [0.44, 2.97, -0.03], [-0.08, -0.03, 4.22]]}, {"site": "Lu4", "mean": 3.56, "tensor": [[3.31, 0.05, -0.21], [0.04, 3.35, 0.16], [-0.19, 0.14, 4.01]]}, {"site": "Lu5", "mean": 3.56, "tensor": [[3.31, -0.19, 0.02], [-0.14, 3.74, -0.34], [0.05, -0.37, 3.64]]}, {"site": "Lu6", "mean": 3.56, "tensor": [[3.79, -0.3, -0.18], [-0.3, 3.59, 0.14], [-0.22, 0.16, 3.3]]}, {"site": "Lu7", "mean": 3.56, "tensor": [[3.83, 0.3, -0.18], [0.3, 3.44, -0.22], [-0.16, -0.18, 3.4]]}, {"site": "Lu8", "mean": 3.76, "tensor": [[4.08, -0.17, -0.44], [-0.27, 3.92, -0.53], [-0.36, -0.56, 3.3]]}, {"site": "Lu9", "mean": 3.75, "tensor": [[4.05, -0.26, 0.37], [-0.15, 3.88, 0.59], [0.39, 0.55, 3.32]]}, {"site": "Lu10", "mean": 3.57, "tensor": [[3.82, -0.29, -0.09], [-0.28, 3.63, 0.08], [-0.17, 0.1, 3.26]]}, {"site": "O1", "mean": -2.47, "tensor": [[-2.42, 0.02, -0.28], [-0.02, -2.25, -0.12], [-0.27, 0, -2.75]]}, {"site": "O2", "mean": -2.51, "tensor": [[-2.47, 0.25, 0.12], [0.25, -2.72, -0.3], [0.08, -0.19, -2.33]]}, {"site": "O3", "mean": -2.43, "tensor": [[-2.23, 0.02, -0.04], [-0.12, -2.83, 0.06], [-0.01, 0, -2.23]]}, {"site": "O4", "mean": -2.45, "tensor": [[-2.76, 0.12, 0.31], [0.09, -2.32, -0.02], [0.19, -0.01, -2.26]]}, {"site": "O5", "mean": -2.43, "tensor": [[-2.73, -0.3, -0.07], [-0.17, -2.32, 0.02], [-0.01, 0.02, -2.24]]}, {"site": "O6", "mean": -2.51, "tensor": [[-2.49, 0.23, -0.11], [0.33, -2.68, 0.23], [-0.08, 0.16, -2.38]]}, {"site": "O7", "mean": -2.46, "tensor": [[-2.42, 0.24, -0.04], [0.36, -2.62, 0.26], [-0.04, 0.21, -2.33]]}, {"site": "O8", "mean": -2.44, "tensor": [[-2.72, -0.29, -0.04], [-0.17, -2.36, 0.02], [0.02, 0.01, -2.25]]}, {"site": "O9", "mean": -2.5, "tensor": [[-2.81, 0.11, 0.32], [0.12, -2.36, -0.01], [0.19, -0.01, -2.33]]}, {"site": "O10", "mean": -2.43, "tensor": [[-2.22, 0, -0.03], [-0.12, -2.83, 0.02], [-0.02, -0.03, -2.25]]}, {"site": "O11", "mean": -2.46, "tensor": [[-2.45, -0.01, -0.28], [-0.06, -2.14, -0.12], [-0.26, -0.02, -2.79]]}, {"site": "O12", "mean": -2.41, "tensor": [[-2.39, 0.21, 0.15], [0.24, -2.61, -0.26], [0.09, -0.14, -2.22]]}, {"site": "O13", "mean": -2.45, "tensor": [[-2.78, 0.22, -0.25], [0.11, -2.25, -0.03], [-0.21, -0.02, -2.33]]}, {"site": "O14", "mean": -2.45, "tensor": [[-2.41, -0.06, 0.23], [-0.12, -2.21, 0.06], [0.31, -0.03, -2.72]]}, {"site": "O15", "mean": -2.44, "tensor": [[-2.42, -0.23, 0.12], [-0.19, -2.54, 0.16], [0.15, 0.29, -2.38]]}, {"site": "O16", "mean": -2.44, "tensor": [[-2.38, -0.17, -0.13], [-0.21, -2.57, -0.17], [-0.23, -0.26, -2.36]]}, {"site": "O17", "mean": -2.5, "tensor": [[-2.19, -0.02, 0.02], [0.03, -2.49, -0.26], [0.1, -0.31, -2.81]]}, {"site": "O18", "mean": -2.46, "tensor": [[-2.16, 0.05, 0.01], [0.08, -2.42, 0.31], [-0.07, 0.25, -2.78]]}, {"site": "O19", "mean": -2.43, "tensor": [[-2.28, 0.03, 0.03], [0.08, -2.34, 0.28], [-0.1, 0.22, -2.66]]}, {"site": "O20", "mean": -2.48, "tensor": [[-2.43, -0.21, -0.16], [-0.23, -2.59, -0.21], [-0.27, -0.27, -2.42]]}, {"site": "O21", "mean": -2.41, "tensor": [[-2.18, -0.05, 0.01], [0.02, -2.37, -0.24], [0.12, -0.29, -2.68]]}, {"site": "O22", "mean": -2.48, "tensor": [[-2.42, -0.23, 0.14], [-0.21, -2.6, 0.23], [0.16, 0.35, -2.42]]}, {"site": "O23", "mean": -2.47, "tensor": [[-2.74, 0.2, -0.24], [0.08, -2.3, 0.04], [-0.14, 0.04, -2.36]]}, {"site": "O24", "mean": -2.49, "tensor": [[-2.46, -0.06, 0.22], [-0.12, -2.23, 0.05], [0.32, -0.01, -2.8]]}], "infrared_active_frequencies_cm-1": [83, 85, 88, 89, 93, 94, 95, 96, 97, 99, 100, 101, 110, 112, 113, 117, 123, 124, 124, 128, 129, 130, 131, 132, 134, 142, 143, 144, 145, 146, 168, 171, 172, 174, 176, 176, 177, 178, 179, 181, 182, 186, 217, 218, 218, 270, 276, 279, 298, 302, 305, 309, 313, 314, 316, 317, 322, 323, 325, 326, 328, 330, 332, 342, 343, 346, 348, 349, 350, 351, 354, 355, 356, 356, 363, 371, 376, 378, 380, 382, 386, 389, 396, 398, 399, 409, 411, 416, 426, 433, 436, 437, 440, 453, 460, 461, 464, 472, 474, 486, 489, 491, 511, 523, 526, 531, 555, 555, 558, 569, 576, 577, 587, 589, 594, 597, 600], "permittivity_that_each_adds": [0.0, 0.0, 0.0, 0.0, 0.0, 0.0, 0.0, 0.0, 0.0, 0.0, 0.0, 0.0, 0.02, 0.01, 0.01, 0.0, 0.01, 0.02, 0.02, 0.03, 0.03, 0.04, 0.0, 0.0, 0.0, 0.01, 0.0, 0.01, 0.01, 0.0, 0.0, 0.0, 0.0, 0.0, 0.02, 0.01, 0.0, 0.01, 0.01, 0.0, 0.0, 0.0, 0.0, 0.0, 0.0, 1.37, 1.13, 1.58, 0.75, 0.19, 0.53, 0.53, 0.09, 0.01, 0.01, 0.04, 0.25, 0.01, 0.06, 0.17, 0.09, 0.06, 0.0, 0.03, 0.29, 0.2, 0.08, 0.01, 0.09, 0.32, 0.16, 0.15, 0.18, 0.45, 0.04, 0.01, 0.01, 0.0, 0.01, 0.0, 0.01, 0.01, 0.01, 0.0, 0.0, 0.02, 0.02, 0.01, 0.0, 0.0, 0.0, 0.0, 0.0, 0.01, 0.03, 0.01, 0.0, 0.0, 0.0, 0.0, 0.0, 0.0, 0.0, 0.0, 0.0, 0.0, 0.03, 0.03, 0.03, 0.0, 0.0, 0.0, 0.0, 0.0, 0.0, 0.0, 0.0], "other_optical_frequencies_cm-1": [], "highest_polar_longitudinal_frequency_cm-1": 614}, "ground_state": {"method": "r²SCAN", "program": "dft", "energy_above_hull_meV_per_atom": 9, "magnetic_order": "ferrimagnetic", "kind_of_order_is_decided_in_this_method": false}, "notes_on_the_results": {"notes": ["Of the 9.46 that the ions add to the mean permittivity, 1.58 comes from the vibration at 279 cm⁻¹ (kinetic energy 90% O), 1.37 from that at 270 cm⁻¹ (92% O) and 1.13 from that at 276 cm⁻¹ (92% O). The polar vibrations' mean frequency, weighted by what each adds and taken over inverse squares, is 289 cm⁻¹. That leaves out those under 124 cm⁻¹, which together add only 0.09.", "The lowest optical vibration's kinetic energy is 81% Lu and 16% Gd, and the highest one's 98% O.", "For comparison, the crystal was relaxed again and calculated wholly in PBEsol. Its volume there is 1.7% smaller. Its gap on the k-mesh is then 3.13 eV. That gives a mean electronic permittivity of 4.35 and a static one of 14.2, with the lowest vibration at 81 cm⁻¹. That relaxation, and any run in PBEsol with phonons or Berry phases, count in this record's times, but not in its values.", "The remaining notes are on the crystal's structure and ground state.", "The magnetic order is undecided, since the lowest states are too close to rank with confidence.", "The gap depends on the order: in r²SCAN and on the same k-points, another state, with opposed spins and no net moment, has a gap that is 0.05 eV wider."]}, "run_times": {"this_property": ["r²SCAN finite-difference Γ-point phonons with their ground state (40 atoms, 3×3×3 k-mesh, spin-polarised): 4.2 h on 16 vCPUs (Intel Xeon).", "r²SCAN single point with Berry-phase polarisation, 241 runs (40 atoms, 3×3×3 k-mesh, spin-polarised): 57 s to 3.0 min each on 16 vCPUs (Intel Xeon), summing to 6.9 h.", "HSE06 single point (40 atoms, 8 k-points, spin-polarised): 4.1 min on 16 vCPUs (Intel Xeon).", "HSE06 DFPT permittivity and Born charges with their ground state (40 atoms, 8 k-points, further k-points of its own for the field's response, spin-polarised): 57 min on 32 vCPUs (Intel Xeon).", "PBEsol single point, 2 runs (40 atoms, spin-polarised): 45 s (3×3×3 k-mesh) and 2.8 min (4×4×4 k-mesh) on 16 vCPUs (Intel Xeon).", "PBEsol relaxation (40 atoms, 3×3×3 k-mesh, spin-polarised, 5 steps): 84 s on 16 vCPUs (Intel Xeon).", "PBEsol single point with band energies, 2 runs (40 atoms, 4×4×4 k-mesh, spin-polarised): 4.0 min (bands at 7 k-points) and 5.8 min (bands at 80 k-points) on 16 vCPUs (Intel Xeon).", "PBEsol DFPT Γ-point phonons, permittivity and Born charges with their ground state (40 atoms, 3×3×3 k-mesh, further k-points of its own for the field's response, spin-polarised): 61 min on 16 vCPUs (Intel Xeon).", "Together these used 229 vCPU-hours."]}}